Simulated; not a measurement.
{"formula": "VP2O7", "space_group": "P2_1", "property": "band gap", "method": {"name": "HSE06, without phonons or spin–orbit coupling", "program": "dft", "known_error": "In our tests on seven magnetic oxides of Ti or V, HSE06's gap was 0.9 to 2.2 eV wider than the measured one."}, "notes": ["Excitations within a partly filled d shell can absorb light far below this gap.", "The remaining notes are on the crystal's structure and ground state.", "r²SCAN+U can choose the wrong magnetic order, or give one to a crystal that really has none.", "A U can give moments to a compound with one d electron that really has none, as it does the metal SrVO₃, and VO₂, whose ions really pair."], "caution": "The crystal's structure or ground state is in some doubt; see the notes after the results.", "values": {"band_gap_eV": 2.79, "gap_type": "direct", "valence_top_at": "Γ", "conduction_bottom_at": "Γ", "least_direct_gap_eV": 2.79, "sizes_of_the_largest_moments_within_atomic_spheres_μB": {"V": 0.81}}, "structure": {"cell": {"a": 4.803, "b": 7.903, "c": 6.893, "beta": 106.02}, "sites": [["V", "2a", 0.2124, 0, 0.2264], ["P", "2a", 0.2332, 0.2688, 0.602], ["P", "2a", 0.3929, 0.682, 0.0094], ["O", "2a", 0.0301, 0.8249, 0.33], ["O", "2a", 0.1359, 0.1668, 0.411], ["O", "2a", 0.1563, 0.5507, 0.9631], ["O", "2a", 0.2797, 0.8603, 0.0146], ["O", "2a", 0.4108, 0.1389, 0.7687], ["O", "2a", 0.4114, 0.1722, 0.1315], ["O", "2a", 0.4252, 0.4191, 0.5905]], "relaxed_in": "r²SCAN+U (U = 1 eV on V)", "starting_structure": "a measured one from the Crystallography Open Database"}, "ground_state": {"method": "r²SCAN+U", "program": "dft", "energy_above_hull_meV_per_atom": 0, "band_gap_eV": 1.11, "magnetic_order": "ferromagnetic", "kind_of_order_is_decided_in_this_method": false}, "notes_on_the_results": {"notes": ["Both edges belong to the majority spin.", "The remaining notes are on the crystal's structure and ground state.", "The magnetic order is undecided, since the lowest states are too close to rank with confidence.", "The gap depends on the order: in r²SCAN+U and on the same k-points, another state, with opposed spins and no net moment, has a gap that is 0.26 eV wider."]}, "run_times": {"this_property": ["HSE06 single point with band energies (20 atoms, 36 k-points, bands at 1 k-point, spin-polarised): 2.6 min on 16 vCPUs (AMD EPYC)."]}}